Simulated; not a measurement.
{"material": "amorphous Hf₅₅Si₃₅Al₁₀ oxynitride with 38% N", "family": "amorphous high-κ oxides", "design": {"base": "Hf", "second": "Al", "second_percent": 10, "third": "Si", "third_percent": 35, "fourth": null, "fourth_percent": 0, "nitrogen": 38}, "nominal_atomic_percent": {"Al": 3.79, "Hf": 20.84, "N": 23.6, "O": 38.5, "Si": 13.26}, "method": "One cell of this glass, which learned potentials quenched from the melt and DFT then relaxed. One cell's values scatter about the glass's. Springs kept the hot anions from pairing. So fast a quench leaves more disorder than a real glass has, and the composition may really crystallise or unmix. VASP then calculated the cells in r²SCAN+rVV10 at one k-point, without spin. A cell counts as relaxed if no force is over 0.15 eV/Å. A learned potential proposes how the ions follow a strain or a field, and directions in which it slides are pinned. That can leave one cell's modulus a fifth too high. The moduli are Voigt's averages, an upper bound. Neighbours are counted within 1.32 times the cation's usual distance to its three nearest anions, and their means are over the cations. The mean bond length averages each kind of bond's median. The formation energy is from the elements' crystals and molecules, whose runs had their own cutoff and k-meshes, with no correction. The electrons' responses are plain r²SCAN's. The spectrum is of independent electrons on a finer mesh, with the empty bands raised by HSE06's shift. Tauc's line is fitted where α is 30,000 to 200,000 per cm, and no gap is given where it ends well below the cells' lowest transitions. The index is at 633 nm, from ε∞ in a finite field, with that spectrum's dispersion.", "check_against_measurements": {"summary": "Against measurements on dense films and bulk glasses of oxides and oxynitrides, this method's mean error, and its root-mean-square error in a change, were: density 1% low and 5% (45 cases); Young's modulus 18% low and 21% (29 cases); index 1% high and 3% (34 cases); dielectric constant κ 3% low and 37% (76 cases); Tauc gap 13% low and 23% (31 cases, and 1 with no value). Over amorphous materials of all sorts, they were 1% high and 2% for 50 bond lengths, and 1% high and 13% for 53 coordination numbers. No formation energy or thermal conductivity was compared.", "properties": {"density": {"bar": "met", "least_change_taken_as_resolved": "12%"}, "Young's modulus": {"bar": "missed, with an error in a change of 21% (23% among films), against a bar of 11% and 64% for predicting no change", "least_change_taken_as_resolved": "26%"}, "refractive index": {"bar": "missed, with an error in a change of 4.1% among films, against a bar of 3.5% and 19% for predicting no change", "least_change_taken_as_resolved": "7%"}, "dielectric constant κ": {"bar": "missed, with an error in a change of 37% (45% among films), against a bar of 15% and 90% for predicting no change", "least_change_taken_as_resolved": "57%"}, "Tauc gap": {"bar": "missed, with an error in a change of 23%, against a bar of 9% and 39% for predicting no change", "least_change_taken_as_resolved": "26%"}, "mean bond length": {"bar": "missed, with an error in a change of 2.7% among films, against a bar of 2% and 22% for predicting no change", "least_change_taken_as_resolved": "4%"}, "mean coordination number": {"bar": "missed, with an error in a change of 13% (15% among films), against a bar of 10% and 69% for predicting no change", "least_change_taken_as_resolved": "17%"}}}, "atoms_in_the_cell": {"Al": 4, "Hf": 21, "N": 24, "O": 38, "Si": 13}, "density_g_per_cm3": 6.85, "youngs_modulus_gpa": 147.977, "mean_coordination": 5.0, "mean_bond_length_angstrom": 1.97, "formation_energy_ev_per_atom": -2.58, "static_dielectric_constant": 14.251, "refractive_index": 2.102, "tauc_gap_ev": 3.782, "bulk_modulus_gpa": 121.641, "shear_modulus_gpa": 57.035, "electronic_dielectric_constant": 4.239, "hse06_gap_between_levels_at_gamma_ev": 3.652, "failures": [], "structure_from_the_learned_potential": {"cubic_cell_side_angstrom": 10.798, "positions_angstrom": {"Al": [[10.059, 7.685, 9.243], [9.495, 6.164, 6.801], [6.873, 3.624, 8.765], [2.057, 8.753, 9.838]], "Hf": [[4.948, 10.055, 9.85], [10.508, 7.148, 4.145], [5.084, 9.278, 3.091], [8.757, 2.91, 0.899], [0.088, 0.492, 9.483], [4.959, 5.439, 6.431], [3.881, 4.35, 1.607], [10.756, 1.446, 3.985], [4.528, 8.625, 6.45], [8.055, 5.964, 0.083], [7.38, 4.61, 3.371], [7.404, 1.44, 4.067], [1.662, 7.16, 6.912], [10.005, 3.775, 8.769], [2.744, 0.722, 1.602], [6.705, 10.596, 7.121], [4.479, 6.473, 9.788], [8.296, 9.439, 2.582], [2.005, 10.135, 4.856], [2.753, 6.608, 3.859], [7.26, 7.398, 4.936]], "N": [[9.745, 9.571, 9.441], [7.429, 2.731, 2.527], [1.212, 3.007, 4.873], [6.088, 6.616, 0.329], [4.548, 10.248, 7.833], [4.073, 10.064, 4.649], [9.794, 4.349, 6.323], [6.012, 5.196, 8.363], [2.837, 0.863, 6.303], [6.337, 8.983, 5.76], [6.876, 10.329, 9.242], [10.447, 7.83, 6.366], [5.973, 1.124, 5.685], [7.77, 6.558, 6.711], [1.898, 10.452, 8.992], [8.145, 4.068, 10.032], [3.829, 8.344, 9.943], [3.603, 6.894, 5.766], [10.743, 3.493, 10.643], [6.801, 7.835, 2.826], [1.592, 0.455, 3.212], [3.633, 3.855, 6.25], [1.039, 5.818, 5.314], [4.197, 7.351, 2.637]], "O": [[8.016, 7.238, 9.233], [3.857, 2.06, 4.165], [9.132, 1.913, 5.291], [1.58, 8.242, 4.3], [7.956, 9.465, 0.703], [2.367, 2.859, 1.511], [3.981, 1.006, 10.425], [1.09, 7.665, 8.823], [8.954, 8.718, 4.584], [10.513, 2.566, 2.23], [3.201, 3.113, 9.003], [6.638, 10.587, 3.11], [10.025, 6.977, 0.174], [5.493, 7.497, 7.936], [10.074, 5.923, 8.456], [5.683, 5.132, 2.354], [8.882, 1.025, 10.645], [10.496, 1.916, 8.235], [1.221, 4.079, 7.47], [8.626, 10.187, 6.782], [3.179, 5.658, 8.126], [1.305, 8.587, 0.627], [6.023, 5.754, 4.77], [7.337, 3.547, 5.134], [2.402, 9.103, 6.781], [0.024, 10.465, 5.415], [3.171, 4.537, 3.631], [3.255, 5.574, 0.321], [4.215, 10.19, 1.551], [0.934, 6.513, 2.437], [8.08, 2.978, 7.638], [9.097, 0.408, 3.259], [8.584, 4.972, 1.742], [10.08, 8.324, 2.395], [4.884, 3.268, 0.34], [8.839, 6.034, 4.188], [1.064, 1.067, 0.478], [5.734, 2.32, 8.869]], "Si": [[8.58, 3.215, 6.12], [9.714, 9.365, 5.956], [8.319, 10.267, 10.128], [5.691, 6.807, 1.978], [4.322, 0.897, 5.347], [0.793, 2.661, 0.974], [2.918, 3.291, 4.762], [2.859, 10.609, 7.631], [2.828, 4.072, 7.759], [0.28, 7.571, 1.318], [0.62, 4.258, 5.854], [4.459, 2.438, 9.817], [6.941, 6.673, 8.117]]}}, "structure_relaxed_by_dft": {"cubic_cell_side_angstrom": 10.778, "positions_angstrom": {"Al": [[10.034, 7.663, 9.228], [9.487, 6.142, 6.758], [6.865, 3.595, 8.773], [2.041, 8.754, 9.829]], "Hf": [[4.924, 10.028, 9.89], [10.486, 7.16, 4.147], [5.068, 9.26, 3.062], [8.748, 2.896, 0.906], [0.083, 0.521, 9.466], [4.957, 5.463, 6.427], [3.876, 4.336, 1.599], [10.73, 1.449, 3.973], [4.52, 8.648, 6.459], [8.049, 5.951, 0.101], [7.368, 4.624, 3.381], [7.387, 1.428, 4.05], [1.662, 7.142, 6.93], [9.995, 3.76, 8.722], [2.732, 0.701, 1.603], [6.693, 10.637, 7.149], [4.457, 6.438, 9.763], [8.288, 9.425, 2.575], [1.99, 10.112, 4.853], [2.751, 6.605, 3.861], [7.259, 7.413, 4.943]], "N": [[9.744, 9.553, 9.411], [7.416, 2.736, 2.528], [1.212, 3.005, 4.846], [6.073, 6.598, 0.324], [4.549, 10.255, 7.848], [4.067, 10.05, 4.625], [9.772, 4.319, 6.305], [6.007, 5.173, 8.393], [2.836, 0.861, 6.284], [6.343, 8.987, 5.778], [6.851, 10.295, 9.255], [10.417, 7.834, 6.35], [5.95, 1.134, 5.672], [7.751, 6.512, 6.7], [1.894, 10.456, 8.997], [8.149, 4.056, 10.021], [3.81, 8.314, 9.883], [3.584, 6.909, 5.773], [10.736, 3.444, 10.596], [6.807, 7.801, 2.827], [1.566, 0.438, 3.198], [3.628, 3.869, 6.219], [1.024, 5.821, 5.325], [4.186, 7.339, 2.622]], "O": [[8.016, 7.215, 9.221], [3.849, 2.061, 4.122], [9.105, 1.896, 5.28], [1.581, 8.231, 4.301], [7.974, 9.406, 0.694], [2.377, 2.835, 1.51], [3.953, 1.017, 10.419], [1.078, 7.66, 8.822], [8.939, 8.729, 4.579], [10.499, 2.562, 2.22], [3.199, 3.102, 8.971], [6.619, 10.563, 3.086], [10.023, 6.953, 0.176], [5.467, 7.432, 7.884], [10.078, 5.913, 8.414], [5.67, 5.112, 2.35], [8.864, 1.013, 10.629], [10.47, 1.903, 8.173], [1.213, 4.063, 7.453], [8.602, 10.207, 6.771], [3.171, 5.642, 8.108], [1.31, 8.598, 0.65], [5.996, 5.769, 4.765], [7.309, 3.539, 5.123], [2.383, 9.095, 6.797], [0.025, 10.468, 5.409], [3.165, 4.54, 3.61], [3.231, 5.565, 0.324], [4.233, 10.151, 1.488], [0.937, 6.506, 2.441], [8.055, 2.956, 7.627], [9.083, 0.41, 3.237], [8.574, 4.957, 1.752], [10.059, 8.312, 2.393], [4.898, 3.292, 0.307], [8.836, 6.031, 4.208], [1.054, 1.038, 0.501], [5.728, 2.276, 8.84]], "Si": [[8.553, 3.195, 6.107], [9.697, 9.374, 5.962], [8.315, 10.229, 10.105], [5.68, 6.785, 1.974], [4.309, 0.906, 5.321], [0.805, 2.644, 0.966], [2.912, 3.294, 4.735], [2.854, 10.61, 7.631], [2.823, 4.056, 7.724], [0.287, 7.56, 1.321], [0.615, 4.247, 5.831], [4.45, 2.427, 9.791], [6.936, 6.634, 8.113]]}}, "run_times": ["melt and quench on the learned potential PET-MAD-S 1.6 (with VASP's single points, to correct its pressure), 6 runs (98 to 103 atoms): 3,064 to 5,753 s each on 4 vCPUs (AMD EPYC, Intel Xeon).", "r²SCAN+rVV10 relaxation in VASP, 6 runs (98 to 103 atoms): 313 to 965 s each on 16 vCPUs (AMD EPYC).", "r²SCAN response to a field in VASP, 4 runs (98 to 103 atoms): 638 to 1,876 s each on 16 vCPUs (AMD EPYC, Intel Xeon).", "r²SCAN+rVV10 force constants in VASP, 4 runs (98 to 103 atoms): 521 to 829 s each on 16 vCPUs (AMD EPYC, Intel Xeon).", "r²SCAN+rVV10 elastic constants in VASP, 6 runs (98 to 103 atoms): 832 to 1,169 s each on 16 vCPUs (AMD EPYC, Intel Xeon).", "HSE06 levels in VASP, 4 runs (98 to 103 atoms): 150 to 183 s each on 16 vCPUs (AMD EPYC, Intel Xeon).", "r²SCAN optical spectrum in VASP, 4 runs (98 to 103 atoms): 505 to 905 s each on 16 vCPUs (AMD EPYC, Intel Xeon)."]}